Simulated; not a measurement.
{"film": "Ir", "face": "Ir(111)", "precursor": "Ir(EtCp)(CO)2", "co_reactants": ["O3", "H2"], "abbreviations": {"EtCpH": "1-ethylcyclopentadiene, C7H10", "EtCp": "ethylcyclopentadienyl, C7H9"}, "about": "A calculated cycle of thermal atomic layer deposition (ALD), in growth on one face of the film itself, so it says nothing of nucleation on another material. Its values are calculated, and use a measurement only where they say so. The precursor and the process may never have been tried, and volatility wasn't calculated. * marks an adsorbed species, (g) a gas and (s) a solid. Formulas show which atoms are joined, and no multiple bonds.", "caveat": "In rev-vdW-DF2's tests of this slab with Cl, CO and an adatom, a finer k-mesh than the energies' moved an energy of adsorption by up to 0.02 eV (1.0%), a wider cell (where the site was the same) by 0.05 eV (2.3%), and more held layers by 0.06 eV (2.9%), where the percentages are of those energies' mean size.", "series": ["Thermal ALD on Ir(111) with O3 and then H2, in which the metal's precursor changes", "Thermal ALD on Ir(111) from Ir(EtCp)(CO)2, in which the co-reactant changes", "Thermal ALD from Ir(EtCp)(CO)2 and O3 and then H2, in which the film or its face changes"], "conditions": "Ir(EtCp)(CO)2 at 10 Pa for 2 s, then O3 at 100 Pa for 10 s, then H2 at 100 Pa for 10 s, each followed by 5 s in vacuum.", "method": {"slab": "The slab was cut from the crystal at rev-vdW-DF2's lattice (a = 3.859 Å), and is 11.1 Å thick, with its lowest 67% of atoms held.", "dft": "Plane-wave PAW DFT in our DFT code. Each adsorbed fragment and each step was calculated alone on a slab about 11 to 14 Å wide. Learned potentials proposed poses and paths, and rev-vdW-DF2 gave the structures and the adsorbates' harmonic vibrations. r²SCAN+rVV10, optB88-vdW and RPBE are single points on those. optB88-vdW is close kin to rev-vdW-DF2, so their agreement shows little. RPBE has no dispersion, and can leave a molecule unbound on those structures, which acts as a false barrier to its landing, so its kinetics means little for bulky precursors.", "network": "The steps were listed by rule: the loss of each ligand, the scissions of small fragments, chosen transfers of H and of ligands, and the ways to volatile products. A step outside that list may be faster. A metal complex or silane that any of our cycles doses is taken only in the pose in which it lands, even where a step makes it on the face. Some have a form that is lower by 0.2 to about 2 eV, so such a step can be far too slow. A larger ligand breaks down only by the one or two routes that a rough search with the learned potential PET-MAD found easiest, and takes H in one order. That choice matters: for one Ru precursor, adding other cycles' carbon fragments cut the growth 7 to 600 times, and the precursor's own deposition thousands of times.", "rates": "Harmonic transition-state theory, on the adsorbates' own modes less a saddle's lowest, with those under 50 cm⁻¹ raised to that, and ideal gases with their full entropy. There's no tunnelling, and equivalent paths count once. Diffusion and a molecule's landing in its adsorbed state are assumed to have no barrier. An atom joins or leaves a solid, with no barrier, as a bare adatom. On a flat face a lone one usually lies well above the solid, so the last ligand may leave more easily at a real step or island. A metal atom can also do so with one of the face's O, as at a kink, and in a further run with one halogen. Either can give etching, which may or may not be real. Where DFT's layers of a compound film's own elements, or of Al or Zn, gather into islands, atoms also pass straight between those and the solids, which can speed etching as well as growth, though a step's values are a lone adatom's. Other atoms first have to leave theirs.", "simulation": "Our own mean-field rate equations, with 15 sites a nm² and nothing fitted to measurements, ran from the clean face for up to 100 cycles. Residues can go on building up for thousands, so even a growth that isn't marked as still changing may later fall, or stop. By-products never return, one with a metal, Si or B but no C or H leaves no faster than its vapour pressure in that functional allows (where it isn't also a reactant, and the calculated solids and 100 Pa of O2 can make it up; RPBE's is often many powers of ten above the others', and can give false etching), and the face keeps its structure. In a cycle, residues stay on top and block the face, and a solid that their chemical potentials favour is only noted. The precursor was also run by itself, on the steps that all its cycles on this face share, and once more with its metal's carbides, nitrides, oxides and phosphides free to grow and one atomic layer of the film within reach. Any carbon of its own can also become graphite, with no barrier, in a third such run, and in no other. In those three its own O, and its N except on a nitride, are crowded as its other fragments are. No other solid has a surface of its own, so the model can miss the growth of an oxide that ends a real window. The cycles ended sooner only where they repeated exactly, or were very slow to integrate. Any others are marked as still changing if their deposit varied by over 5% plus 0.005 atoms a nm² in the last 30, unless they swing. A swing's mean can depend on the time steps. Bare foreign adatoms that are under 1e-20 a site name no solid, unless the face also holds islands of them, or bare carbon chains.", "crowding": "A fragment's binding weakens as in DFT's layers of it, or of one with the same two or more atoms other than H, and steeply beyond the densest, which a small cell can make too sharp for a large ligand. Any other, and NH3, is raised by the layer's spreading pressure times its van der Waals footprint, and if it's volatile by at most its binding. Any attraction in DFT's layers is left out, unless single atoms gather into islands. A gas with a calculated vapour pressure counts as volatile above 1e-4 Pa, a sharp switch that can itself start or stop the growth. Only this cycle's own layers lend their curves, so another cycle on this face may crowd the same fragment differently. A molecule that may lie on top of the layer takes almost no room, so one that evaporates slowly can pile up past a layer. A metal complex's saddle is raised as its reactants are, and any other by the mean of its two sides. There are no hydrogen bonds between unlike species, so NH3 and H2O are hindered too much. In 5678 of our rev-vdW-DF2 calculations of a fragment or a saddle in a layer of another, made after this rule was chosen, the mean rise was 0.52 eV, and 0.80 eV by this rule, whose mean error was 0.50 eV (77% of the rises' mean size). 40% of those layers were of O, CO, Cl or F, and 75% on pure metals. A full layer can jam, since a step's products need their whole size in it, which can give a false lack of growth. Growth can be very sensitive to those sizes: making one residue 7% smaller cut one cycle's a hundredfold, and giving fragments that differ only in H their own sizes, in place of one, moved some onsets by over 200 K, in several functionals alike. The model also assumes that H crowds only H, that bare metal atoms crowd only each other, that a co-reactant's own O, N, halogen, Si, B, Al or Zn species crowd only each other (but for O beside a halide or oxide precursor), and that all the rest crowd each other. In DFT's layers those groups do crowd each other. The assumption stands in for a real layer's defects and for reactions on top of it, so the groups' amounts can add up to more than a real face holds. One further run has a single group. Where a layer was calculated in two cells, and its lone fragment binds more strongly in the wider one than in the narrower, that gain counts as part of the crowding here, also for the fragments that take its curve, and so isn't in the printed steps."}, "checks_against_measurements": ["This model missed our pass mark against published processes (70% of each outcome right, and temperatures within 50 K, better than guessing their median and 75% in order). So did an earlier version, whose cases guided its changes. It ran at its own doses, on flat faces, and is fitted to no case, but wasn't built blind to any. Growth counted, self-limited or not, at any temperature that the paper tried, unless one foreign solid stayed favoured. The figures are rev-vdW-DF2's. Its new cases are too few for a pass. Of 6 processes that grew the metal, it grew it in 3, but all of those are just old cases with one more dose. In 6 that grew an oxide or a nitride, it grew no metal, but nothing else either. For 7 precursors, its temperatures of decomposition were a mean 219 K from the published ones (42% of the absolute temperature; +162 K with its sign), or 120 K (23%; +40 K) if their carbon can become graphite, against 85 K for guessing their median. Many of the published ones are only upper bounds, and one is disputed. On the old cases, which are no test of the changes, it grew the metal in 19 of the 24 that did (RPBE in 4, and rev-vdW-DF2 in 2 if every adsorbate crowds every other), and wrongly in 3 of the 11 that didn't. It was off by 78 K (16%; +58 K) in 18 lowest reported temperatures of growth, against 47 K for guessing, and by 267 K (50%; +255 K) in 8 of decomposition, or 126 K (24%; +37 K) with graphite, against 86 K. Temperatures outside 50 to 650 °C count as those ends, and without graphite 9 of the 15 precursors didn't decompose below 650 °C. Most of the processes that grew the metal burn the ligands of Ru, Rh or Ir, and none confirms the model's growth from a chloride, or of a silicide or an aluminide.", "Against the tabulated enthalpies of 26 whole reactions of 12 precursors (halides, carbonyls and RuO₄), for each molecule of precursor, the mean absolute error was 1.57 eV (47% of the mean size) in rev-vdW-DF2, 1.59 (47%) in r²SCAN+rVV10, 1.94 (57%) in optB88-vdW and 1.76 (52%) in RPBE. Every one was too far uphill in every method, so the methods' spread doesn't show this error. VASP repeated three of them in all but RPBE, and was a further 0.05 to 0.36 eV uphill (2% to 13% of the error). In rev-vdW-DF2, 93 differences between them of over 0.3 eV (5.1 on average) were 15% off, and 95% had the right sign. So rev-vdW-DF2 missed our pass mark (0.5 eV and 15%). For 3 that burn two precursors' ligands, the mean absolute error was 5.53 eV (8.9% of the mean size) in rev-vdW-DF2, 4.46 (7.1%) in r²SCAN+rVV10, 5.67 (9.1%) in optB88-vdW and 4.88 (7.8%) in RPBE. So rev-vdW-DF2 missed our pass mark (the same).", "Against 15 barriers of small molecules on Ru, Rh, Ir and NiAl, derived from measurements (three are those of functionals that match molecular beams, one of them RPBE), the mean absolute error was 0.41 eV (46% of the mean size) in rev-vdW-DF2, 0.50 (55%) in r²SCAN+rVV10, 0.35 (39%) in optB88-vdW and 0.16 (18%) in RPBE. On average rev-vdW-DF2 put the 7 from the gas 0.56 eV (77%) too low, the 5 splittings on the surface 0.29 eV (31%) too low and the 3 recombinations 0.28 eV (22%) too high. In rev-vdW-DF2, 29 differences between them of over 0.2 eV (0.87 on average) were 58% off, and 86% had the right sign. So rev-vdW-DF2 missed our pass mark (0.2 eV and 25%, with differences under 50% off and 85% right in sign). RPBE met it. Trends between faces are barely tested. No measured case had a halogen, a precursor or a large ligand, or was on Mo or a silicide.", "Against 9 binding energies of H, O and small molecules on Ru, Rh and Ir, derived from measurements, the mean absolute error was 0.33 eV (29% of the mean size) in rev-vdW-DF2, 0.49 (43%) in r²SCAN+rVV10, 0.33 (29%) in optB88-vdW and 0.29 (25%) in RPBE. In rev-vdW-DF2, all of them were too strong. RPBE's error is mostly that of NH₃ and two alkanes, which it binds too weakly or not at all. In rev-vdW-DF2, 7 differences between them of over 0.2 eV (0.61 on average) were 25% off, and 100% had the right sign. So rev-vdW-DF2 missed our pass mark (0.2 eV and 25%, with differences under 50% off and 85% right in sign). Trends between faces are barely tested. No measured case had a halogen, a precursor or a large ligand, or was on Mo or a compound."], "this_network": {"fragments": 96, "steps": {"with a saddle": 159, "with no saddle on their lowest proposed path": 2, "with an estimated top": 3, "left out for want of a value": 1}, "layers": 11, "left_out": ["CH3CH* + O* → CH3C* + OH*"]}, "how_steps_are_given": "Each functional's list is the reaction energy and the barrier (electronic, in eV), and log10 of the rate constant per second at 200, 300 and 400 °C. All are for the bare face, and count from reactants that lie apart, so crowding changes them. A rate is the constant times each reactant's coverage, and a landing's is for one site at its dose's pressure. The bonds and the prefactor are rev-vdW-DF2's, and the prefactor goes with the electronic barrier at 300 °C. The lists of fastest steps rank only scissions, chosen transfers and desorption, and not additions or most other reverse steps, which may be faster.", "cycle": {"simulation": "rev-vdW-DF2's at 350 °C", "outcome": "growth; the deposit rises steeply with a longer dose of Ir(EtCp)(CO)2, to several layers", "its last cycle's balance for each Ir atom, to two figures, without traces but with side reactions, which an endless supply of gas can make huge": "Ir(EtCp)(CO)2(g) + 240000 O3(g) → Ir(s) + 0.83 cyclo[C(CHCH3)CHCHCHCH](g) + 1.3 CO2(g) + 2 CO(g) + 0.45 H2(g) + 360000 O2(g) + 0.8 H2O(g)", "doubt": "For its gases to leave at 350 °C, the model's crowding has to weaken their binding: cyclo[C(CHCH3)CHCHCHCH]'s by at least 1.1 eV. On a real face they may stay, or react in another way.", "route": "One closed route along that cycle's net flows, for one unit of Ir. Others run beside it, so its net reaction needn't be the balance. On balance this route takes up no H2.", "net": {"reaction": "Ir(EtCp)(CO)2(g) + 1/2 O3(g) → Ir(s) + cyclo[C(CHCH3)CHCHCHCH](g) + 2 CO(g) + 1/2 O2(g) + 1/2 H2O(g)", "electronic energy, and free energy at 200, 300 and 400 °C with each gas at 1 bar, in eV": {"rev-vdW-DF2": [0.5, -1.49, -1.87, -2.24], "r²SCAN+rVV10": [0.48, -1.51, -1.89, -2.26], "optB88-vdW": [0.41, -1.58, -1.96, -2.33], "RPBE": [0.37, -1.62, -2.0, -2.37]}, "agreement": "The functionals agree on the sign at 300 °C, where they differ by up to 0.13 eV, or 7% of its mean size.", "by_other_methods": {"about": "Enthalpy at 298 K, partly from measurement. The gases and the solid's free atoms are in each method, in Gaussians, with rev-vdW-DF2's vibrations. The atoms condense by their elements' measured enthalpies of sublimation (CRC Handbook, 2000), and a compound forms from its elements in rev-vdW-DF2. It has no spin–orbit coupling, whose lowering of a heavy atom would put deposition further downhill. No rate or simulation uses it. Against the tabulated enthalpies of 12 reductions of gaseous halides and oxides by H₂, the mean absolute error was 0.46 eV (20% of the mean size) in ωB97M-V, 0.55 (23%) in ωB97M(2) and 0.35 (15%) in CCSD(T). So ωB97M-V missed our pass mark (0.5 eV and 15%). On the 26 reactions by which the slabs' methods were checked, the mean absolute error was 0.72 eV (21% of the mean size) in ωB97M-V, 0.85 (25%) in ωB97M(2) and 0.32 (9.4%) in CCSD(T). On the 3 that burn ligands, the mean absolute error was 1.68 eV (2.7% of the mean size) in ωB97M-V, 1.68 (2.7%) in ωB97M(2) and 0.32 (2.1%) in CCSD(T) (on the 1 that gave a value). No scored case had Rh or Ir.", "enthalpy_at_25_°C_eV": {"CCSD(T)": 0.05, "ωB97M-V": -0.28, "ωB97M(2)": 0.6}}}, "doses": [{"dose": "Ir(EtCp)(CO)2", "sum": "Ir(EtCp)(CO)2(g) → Ir(s) + cyclo[C(CHCH3)CHCHCHCH](g) + 2 CO(g) + 1/2 H2(g)", "steps": [{"step": "Ir(EtCp)(CO)2(g) → Ir(EtCp)(CO)2*", "rev-vdW-DF2": [-3.63, 0.0, 3.6, 3.6, 3.6], "r²SCAN+rVV10": [-4.21, 0.0, 3.6, 3.6, 3.6], "optB88-vdW": [-3.58, 0.0, 3.6, 3.6, 3.6], "RPBE": [-1.08, 0.0, 3.6, 3.6, 3.6]}, {"step": "Ir(EtCp)(CO)2* → Ir(EtCp)(CO)* + CO*", "rev-vdW-DF2": [-0.57, 0.19, 10.5, 10.9, 11.3], "r²SCAN+rVV10": [-0.64, 0.17, 10.7, 11.2, 11.4], "optB88-vdW": [-0.61, 0.15, 11.0, 11.3, 11.6], "RPBE": [-1.18, 0.0, 13.0, 13.1, 13.1], "bonds_at_the_saddle": "Ir–C 2.38 Å", "log10_prefactor": 12.6}, {"step": "Ir(EtCp)(CO)* → Ir(EtCp)* + CO*", "rev-vdW-DF2": [-0.27, 0.07, 12.0, 12.1, 12.2], "r²SCAN+rVV10": [-0.31, 0.04, 12.3, 12.3, 12.4], "optB88-vdW": [-0.29, 0.05, 12.1, 12.2, 12.3], "RPBE": [-0.48, 0.05, 12.2, 12.3, 12.3], "bonds_at_the_saddle": "Ir–C 2.48 Å", "log10_prefactor": 12.7}, {"step": "Ir(EtCp)* → Ir(cyclo[C(CHCH3)CHCHCHCH])* + H*", "rev-vdW-DF2": [0.16, 0.78, 5.8, 7.0, 7.9], "r²SCAN+rVV10": [0.04, 0.83, 5.3, 6.6, 7.5], "optB88-vdW": [0.23, 0.81, 5.5, 6.8, 7.7], "RPBE": [0.61, 0.95, 4.0, 5.5, 6.6], "bonds_at_the_saddle": "C–H 1.87 Å", "log10_prefactor": 13.9}, {"step": "Ir(cyclo[C(CHCH3)CHCHCHCH])* → Ir* + cyclo[C(CHCH3)CHCHCHCH]*", "rev-vdW-DF2": [-0.03, 0.7, 2.7, 4.2], "r²SCAN+rVV10": [-0.05, 1.29, -0.6, 1.7, 3.3], "optB88-vdW": [0.04, 0.7, 2.7, 4.2], "RPBE": [0.49, 1.71, -5.0, -2.0, 0.2], "bonds_at_the_saddle": "Ir–C 2.68 Å", "log10_prefactor": 13.0}, {"step": "cyclo[C(CHCH3)CHCHCHCH]* → cyclo[C(CHCH3)CHCHCHCH](g)", "rev-vdW-DF2": [3.68, 3.68, -19.0, -12.3, -7.5], "r²SCAN+rVV10": [4.26, 4.26, -25.1, -17.3, -11.8], "optB88-vdW": [3.48, 3.48, -16.8, -10.5, -6.0], "RPBE": [1.67, 1.67, 2.4, 5.4, 7.5], "log10_prefactor": 20.1}, {"step": "CO* → CO(g)", "times": "2", "rev-vdW-DF2": [2.18, 2.18, -6.5, -2.7, 0.0], "r²SCAN+rVV10": [2.43, 2.43, -9.2, -4.8, -1.8], "optB88-vdW": [2.13, 2.13, -6.0, -2.3, 0.4], "RPBE": [1.8, 1.8, -2.5, 0.7, 2.9], "log10_prefactor": 16.5}, {"step": "2 H* → H2*", "times": "1/2", "rev-vdW-DF2": [0.96, 1.01, 4.0, 6.0, 7.3], "r²SCAN+rVV10": [1.18, 1.19, 2.2, 4.4, 6.0], "optB88-vdW": [0.88, 0.95, 4.7, 6.5, 7.8], "RPBE": [0.77, 0.93, 4.9, 6.7, 7.9], "bonds_at_the_saddle": "H–H 0.76 Å", "log10_prefactor": 14.9}, {"step": "H2* → H2(g)", "times": "1/2", "rev-vdW-DF2": [0.05, 0.05, 11.1, 11.0, 11.0], "r²SCAN+rVV10": [0.06, 0.06, 11.0, 10.9, 10.9], "optB88-vdW": [0.06, 0.06, 11.0, 10.9, 10.9], "RPBE": [-0.02, 0.0, 11.8, 11.6, 11.5], "log10_prefactor": 11.4}, {"step": "Ir* → Ir(s)", "reaction_energy_eV": {"rev-vdW-DF2": -1.83, "r²SCAN+rVV10": -1.93, "optB88-vdW": -1.73, "RPBE": -1.72}}]}, {"dose": "O3", "sum": "1/2 O3(g) → 1/2 O2(g) + 1/2 O*", "steps": [{"step": "O3(g) → O3*", "times": "1/2", "rev-vdW-DF2": [-2.67, 0.0, 5.1, 5.0, 5.0], "r²SCAN+rVV10": [-3.07, 0.0, 5.1, 5.0, 5.0], "optB88-vdW": [-2.73, 0.0, 5.1, 5.0, 5.0], "RPBE": [-1.75, 0.0, 5.1, 5.0, 5.0]}, {"step": "O3* → O2* + O*, with no saddle by assumption", "times": "1/2", "note": "Many starts of O3* fell apart as they relaxed on the learned potential PET-MAD, so the simulation lets it split and rejoin with no saddle, beside any path that has one. DFT didn't test that.", "reaction_energy_eV": {"rev-vdW-DF2": -2.21, "r²SCAN+rVV10": -2.34, "optB88-vdW": -2.23, "RPBE": -2.12}}, {"step": "O2* → O2(g)", "times": "1/2", "rev-vdW-DF2": [1.59, 1.59, 0.3, 3.2, 5.1], "r²SCAN+rVV10": [1.55, 1.55, 0.8, 3.6, 5.5], "optB88-vdW": [1.61, 1.61, 0.2, 3.0, 5.0], "RPBE": [0.87, 0.87, 8.0, 9.5, 10.5], "log10_prefactor": 17.2}]}, {"dose": "H2", "sum": "1/2 H2(g) + 1/2 O* → 1/2 H2O(g)", "steps": [{"step": "H2(g) → H2*", "times": "1/2", "rev-vdW-DF2": [-0.05, 0.0, 5.8, 5.7, 5.7], "r²SCAN+rVV10": [-0.06, 0.0, 5.8, 5.7, 5.7], "optB88-vdW": [-0.06, 0.0, 5.8, 5.7, 5.7], "RPBE": [0.02, 0.02, 5.8, 5.7, 5.7]}, {"step": "H2* → 2 H*", "times": "1/2", "rev-vdW-DF2": [-0.96, 0.06, 10.7, 10.8, 10.9], "r²SCAN+rVV10": [-1.18, 0.0, 11.3, 11.3, 11.3], "optB88-vdW": [-0.88, 0.07, 10.6, 10.7, 10.8], "RPBE": [-0.77, 0.16, 9.6, 9.9, 10.1], "bonds_at_the_saddle": "H–H 0.76 Å", "log10_prefactor": 11.3}, {"step": "H* + O* → OH*", "times": "1/2", "rev-vdW-DF2": [0.26, 1.18, 1.0, 3.1, 4.6], "r²SCAN+rVV10": [0.29, 1.33, -0.6, 1.8, 3.5], "optB88-vdW": [0.25, 1.21, 0.7, 2.9, 4.4], "RPBE": [0.2, 1.1, 3.2, 4.7], "bonds_at_the_saddle": "O–H 1.43 Å", "log10_prefactor": 13.5}, {"step": "OH* + H* → H2O*", "times": "1/2", "rev-vdW-DF2": [-0.23, 0.56, 7.7, 8.6, 9.3], "r²SCAN+rVV10": [-0.18, 0.68, 6.4, 7.5, 8.4], "optB88-vdW": [-0.23, 0.57, 7.5, 8.5, 9.2], "RPBE": [-0.38, 0.49, 8.4, 9.3, 9.8], "bonds_at_the_saddle": "O–H 1.48 Å", "log10_prefactor": 13.6}, {"step": "H2O* → H2O(g)", "times": "1/2", "rev-vdW-DF2": [0.53, 0.53, 10.0, 10.8, 11.3], "r²SCAN+rVV10": [0.7, 0.7, 8.2, 9.3, 10.1], "optB88-vdW": [0.52, 0.52, 10.1, 10.9, 11.4], "RPBE": [0.08, 0.08, 13.0, 13.1, 13.1], "log10_prefactor": 15.5}]}]}, "competing_reactions": {"fastest_steps_of_each_reactant_and_ligand": {"Ir(EtCp)(CO)2*": [{"step": "Ir(EtCp)(CO)2* → Ir(EtCp)(CO)* + CO*", "values": "as above"}, {"step": "Ir(EtCp)(CO)2* → Ir(CO)2* + (EtCp)*", "rev-vdW-DF2": [-0.22, 0.39, 9.1, 9.9, 10.4], "r²SCAN+rVV10": [-0.24, 0.41, 9.0, 9.7, 10.2], "optB88-vdW": [-0.21, 0.43, 8.7, 9.5, 10.0], "RPBE": [-0.48, 0.29, 10.2, 10.7, 11.1], "bonds_at_the_saddle": "Ir–C 2.39 Å", "log10_prefactor": 13.3}, {"step": "Ir(EtCp)(CO)2* → Ir(cyclo[C(CHCH3)CHCHCHCH])(CO)2* + H*", "rev-vdW-DF2": [-0.65, 0.57, 8.7, 9.5, 10.0], "r²SCAN+rVV10": [-0.85, 0.61, 8.2, 9.1, 9.7], "optB88-vdW": [-0.53, 0.59, 8.5, 9.3, 9.9], "RPBE": [-0.44, 0.62, 8.2, 9.0, 9.7], "bonds_at_the_saddle": "C–H 1.59 Å", "log10_prefactor": 14.5}, {"step": "Ir(EtCp)(CO)2* → Ir(EtCp)(CO)2(g)", "rev-vdW-DF2": [3.63, 3.63, -19.4, -12.6, -7.9], "r²SCAN+rVV10": [4.21, 4.21, -25.5, -17.7, -12.2], "optB88-vdW": [3.58, 3.58, -18.7, -12.1, -7.4], "RPBE": [1.08, 1.08, 7.8, 9.8, 11.2], "log10_prefactor": 19.4}], "O3*": [{"step": "O3* → O2* + O*", "note": "Its lowest proposed path had no saddle. Any further barrier is the height of a pose on that path over the lowest one.", "rev-vdW-DF2": [-2.21, 0.0, 12.6, 12.5, 12.5], "r²SCAN+rVV10": [-2.34, 0.0, 12.9, 12.9, 12.8], "optB88-vdW": [-2.23, 0.0, 12.8, 12.8, 12.7], "RPBE": [-2.12, 0.04, 12.0, 12.1, 12.1], "log10_prefactor": 12.5}, {"step": "O3* → O3(g)", "rev-vdW-DF2": [2.67, 2.67, -11.4, -6.6, -3.2], "r²SCAN+rVV10": [3.07, 3.07, -15.6, -10.0, -6.2], "optB88-vdW": [2.73, 2.73, -12.0, -7.1, -3.6], "RPBE": [1.75, 1.75, -1.5, 1.6, 3.7], "log10_prefactor": 16.9}], "H2*": [{"step": "H2* → H2(g)", "values": "as above"}, {"step": "H2* → 2 H*", "values": "as above"}], "(EtCp)*": [{"step": "(EtCp)* → cyclo[C(CHCH3)CHCHCHCH]* + H*", "rev-vdW-DF2": [-0.56, 0.42, 9.7, 10.3, 10.8], "r²SCAN+rVV10": [-0.69, 0.35, 10.5, 10.9, 11.3], "optB88-vdW": [-0.5, 0.51, 8.7, 9.5, 10.0], "RPBE": [-0.36, 0.56, 8.2, 9.0, 9.7], "bonds_at_the_saddle": "C–H 1.39 Å", "log10_prefactor": 14.0}, {"step": "(EtCp)* + O* → cyclo[C(CHCH3)CHCHCHCH]* + OH*", "rev-vdW-DF2": [-0.3, 1.06, 3.0, 4.8, 6.0], "r²SCAN+rVV10": [-0.4, 1.13, 2.3, 4.2, 5.5], "optB88-vdW": [-0.25, 1.07, 3.0, 4.7, 6.0], "RPBE": [-0.16, 1.02, 3.4, 5.1, 6.3], "bonds_at_the_saddle": "C–H 1.43 Å, H–O 1.15 Å", "log10_prefactor": 14.1}], "CO*": [{"step": "CO* → CO(g)", "values": "as above"}, {"step": "CO* → C* + O*", "rev-vdW-DF2": [1.25, 3.12, -20.5, -14.8, -10.8], "r²SCAN+rVV10": [1.18, 3.24, -21.8, -15.9, -11.8], "optB88-vdW": [1.36, 3.23, -21.7, -15.8, -11.7], "RPBE": [1.66, 3.49, -24.5, -18.1, -13.6], "bonds_at_the_saddle": "C–O 1.82 Å", "log10_prefactor": 12.6}]}, "the_precursor_alone": {"about": "One dose and purge of the precursor on the clean face at 400 °C, in rev-vdW-DF2's simulation.", "gases_given_off_less_taken_up_per_nm2": {"CO(g)": 47, "Ir(EtCp)(CO)2(g)": -23, "cyclo[C(CHCH3)CHCHCHCH](g)": 20, "H2(g)": 19, "C2H2(g)": 0.14}, "left_on_each_nm2": {"CCHCHCCHC*": 2.3, "CCHCHC(C)CHC*": 1.0}, "one_of_its_routes": "Ir(EtCp)(CO)2(g) → Ir(s) + cyclo[C(CHCH3)CHCHCHCH](g) + 2 CO(g) + 1/2 H2(g)", "steps": [{"step": "Ir(EtCp)(CO)2(g) → Ir(EtCp)(CO)2*", "values": "as above"}, {"step": "Ir(EtCp)(CO)2* → Ir(EtCp)(CO)* + CO*", "values": "as above"}, {"step": "Ir(EtCp)(CO)* → Ir(EtCp)* + CO*", "values": "as above"}, {"step": "Ir(EtCp)* → Ir(cyclo[C(CHCH3)CHCHCHCH])* + H*", "values": "as above"}, {"step": "Ir(cyclo[C(CHCH3)CHCHCHCH])* → Ir* + cyclo[C(CHCH3)CHCHCHCH]*", "values": "as above"}, {"step": "cyclo[C(CHCH3)CHCHCHCH]* → cyclo[C(CHCH3)CHCHCHCH](g)", "values": "as above"}, {"step": "CO* → CO(g)", "times": "2", "values": "as above"}, {"step": "2 H* → H2*", "times": "1/2", "values": "as above"}, {"step": "H2* → H2(g)", "times": "1/2", "values": "as above"}, {"step": "Ir* → Ir(s)", "values": "as above"}]}, "by_thermodynamics": {"about": "Each reactant's most favourable overall reaction by itself or with the film, whatever its rate, among the calculated solids and this network's gases, by rev-vdW-DF2's free energy at 300 °C.", "Ir(EtCp)(CO)2": {"reaction": "Ir(EtCp)(CO)2(g) → Ir(s) + 23/4 C(s) + CO2(g) + 9/4 CH4(g)", "electronic energy, and free energy at 200, 300 and 400 °C with each gas at 1 bar, in eV": {"rev-vdW-DF2": [-3.76, -4.97, -5.19, -5.4], "r²SCAN+rVV10": [-3.87, -5.07, -5.3, -5.51], "optB88-vdW": [-3.78, -4.99, -5.21, -5.42], "RPBE": [-2.79, -4.0, -4.22, -4.43]}, "agreement": "The functionals agree on the sign at 300 °C, where they differ by up to 1.08 eV, or 22% of its mean size."}, "O3": {"reaction": "3/2 Ir(s) + O3(g) → 3/2 IrO2(s)", "electronic energy, and free energy at 200, 300 and 400 °C with each gas at 1 bar, in eV": {"rev-vdW-DF2": [-5.52, -4.38, -4.16, -3.93], "r²SCAN+rVV10": [-6.27, -5.12, -4.9, -4.68], "optB88-vdW": [-5.96, -4.81, -4.59, -4.37], "RPBE": [-4.19, -3.04, -2.82, -2.6]}, "agreement": "The functionals agree on the sign at 300 °C, where they differ by up to 2.08 eV, or 51% of its mean size."}, "H2": "none"}, "decomposition_in_the_gas": {"method": "Single points in Gaussian bases in our DFT code, on PBE0-D3(BJ) structures, for the single steps that a search with the learned potential OrbMol-v2 found likeliest. Saddles have transition-state theory's rates, and bonds that break without one a ceiling, from rejoining at every collision. The rates are for 10 Pa of the vapour in 100 Pa of N2, and are forward ones alone, so less is lost where the products rejoin. Surfaces, chains and routes of several steps aren't counted, and can be far faster. Against 5 measured rates of silanes' and aluminium alkyls' eliminations at high pressure, the rates were off by a mean factor of 18.1 in ωB97M-V, 19.8 in PBE0-D3(BJ) and 86.0 in r²SCAN-D4. As free-energy barriers, in ωB97M-V, 8 differences between them of over 0.2 eV (0.68 on average) were 29% off, and 100% had the right sign. So ωB97M-V missed our pass mark (tenfold, with differences under 50% off and 85% right in sign). No transition metal's rate was checked, nor the slowing at low pressure. These rates aren't in the simulation.", "Ir(EtCp)(CO)2": {"fastest_at_400_°C": "Ir(EtCp)(CO)2 → Ir(EtCp)(CO) + CO", "doubts": ["Some of these results are doubtful; see the notes after them."], "log10 of a ceiling on the calculated channels' forward rate per second at 200, 300 and 400 °C": {"ωB97M-V": [-11.0, -5.8, -2.2], "PBE0-D3(BJ)": [-13.9, -8.2, -4.2], "r²SCAN-D4": [-14.0, -8.2, -4.2], "ωB97M(2)": [-13.7, -8.0, -4.0], "CCSD(T)": [-12.3, -6.9, -3.1]}, "notes_on_the_results": {"doubts": ["The fastest channel, Ir(EtCp)(CO)2 → Ir(EtCp)(CO) + CO, needs a change of spin, so its real rate may be lower by many powers of ten."]}}, "O3": {"fastest_at_400_°C": "O3 → O2 + O", "log10 of a ceiling on the calculated channels' forward rate per second at 200, 300 and 400 °C": {"ωB97M-V": [0.5, 1.8, 2.7], "PBE0-D3(BJ)": [0.5, 1.8, 2.7], "r²SCAN-D4": [-1.4, 0.2, 1.4], "ωB97M(2)": [0.3, 1.6, 2.5], "CCSD(T)": [-1.6, 0.1, 1.3]}}, "H2": {"fastest_at_400_°C": "H2 → 2 H", "log10 of a ceiling on the calculated channels' forward rate per second at 200, 300 and 400 °C": {"ωB97M-V": [-39.8, -31.6, -25.8], "PBE0-D3(BJ)": [-38.0, -30.1, -24.5], "r²SCAN-D4": [-39.4, -31.3, -25.6], "ωB97M(2)": [-39.8, -31.6, -25.8], "CCSD(T)": [-40.2, -31.9, -26.1]}}}}, "simulated_growth": {"about": "Simulated every 25 °C. Growth is the metal's atoms a nm² in the last cycle, and counts from 0.15. It's unlimited, as in chemical vapour deposition, if it's over 30 or if a dose of the precursor by itself still deposits over a quarter as much after 200 to 1,900 s of it, on the shared steps, which lack any traps or routes that this cycle's add. That deposit may then still be changing, by tenfold or more. What one reactant deposits otherwise is named at about that share, and etching is a net loss of the metal. Such rates assume an endless supply of gas. Self-limited growth needn't be saturated, since the cycle may clear the residues that stop a reactant by itself. A window is where growth is self-limited, the metal's share of the deposit is within 9 at.% of the film's, the precursor doesn't go on depositing with its residues, and no foreign solid is named. One is named only if it's favoured at the end of every dose (in unlimited growth, of the precursor's), among the elements and the incomplete set of compounds, nearly all binary, that were calculated. The face also has to hold over one atom a nm² of each of its foreign elements, even if only in whole ligands, so a solid may be favoured within a window too. Of several, the one that gains most for each of its atoms is named, though another may be more stable. Where the cycles swing, and no solid passes that test in all of them, one that passes it in over half of them is named. Wherever growth passed those tests as self-limited, up to five cycles were also run with the precursor's dose 100 times as long, and likewise with that of any co-reactant with Al or Zn. The precursor's part of a deposit is its metal, and that co-reactant's is all the rest. Unless that part was then under 4.5 atoms a nm², or under 7.5 times the usual growth, whole runs followed with the dose 10 and 100 times as long, and one that swings gives its mean. A rise from one length to the next is steep if each usual dose's length adds over 0.15 atoms a nm², and over a quarter of the usual growth. Growth doesn't count as self-limited where that part passes 45 atoms a nm² (80 for the precursor on a metal, with a co-reactant of Si or B, or with one of Al or Zn where the precursor alone deposits under 0.15) with or after a steep rise, even if it then levels off. Where the hundredfold dose gave under 45, but over 13.5 and over 22.5 times the usual growth, a dose 1,000 times as long was run too, which counts only if its own rise is steep. All those runs start from the clean face, which a longer dose can poison sooner, so a rise can be missed. The amounts are given up to 400 °C, and not for the further runs. All four functionals put every checked deposition from a halide, a carbonyl or RuO4 too far uphill, by about half of its enthalpy's mean size, so a lack of growth, or etching, may be false even where they agree.", "doubt": "At 600 °C in r²SCAN+rVV10 the deposit rises in step with the precursor's dose, though the precursor alone deposits almost nothing. That run has only the shared steps, and may crowd the precursor's own O, N or Si differently, so either result may be false. As the precursor lands, a ligand already lets go of much of its hold on the metal, so its binding includes that, and its first barriers aren't those of the whole molecule. Whether a search finds such a form is partly chance, and can make similar precursors' binding differ by over 2 eV. The precursor's carbon has no sink in the model's main runs, so any that stays shuts the face, and limits the growth by assumption. A lack of deposition by the precursor alone, or a window's upper end, is therefore no sign that it's stable. In the other limit, if its carbon can also become graphite with no barrier, which may be too easy, the precursor alone first goes on depositing at 225 °C in rev-vdW-DF2. Only bare C atoms and chains become graphite, so any other fragments can jam the face, and delay that by over 100 K. IrO2 or IrO3 leaves as fast as its vapour pressure in the model allows at 325 to 350 and 425 to 650 °C in rev-vdW-DF2; 500 to 650 °C in r²SCAN+rVV10; 350 to 650 °C in optB88-vdW. That rate is an upper bound, and the pressure can be several powers of ten off, so any etching, onset or end of growth there is unsure. Growth counts as self-limited at 400 °C in rev-vdW-DF2, but may not be saturated, since at up to 100 K less the deposit rises steeply with a longer dose. At 300 °C in r²SCAN+rVV10 the cycles don't settle, but swing, and their mean is given. Such swings need the model's uniform layer, and may not be real. Up to 400 °C the film is etched as IrO3 in only some functionals (50 to 400 °C in RPBE), so that may be their error. At 50 °C that gas's vapour pressure is about 1e-21 Pa in rev-vdW-DF2, 1e-30 Pa in r²SCAN+rVV10, 1e-22 Pa in optB88-vdW and 1e2 Pa in RPBE.", "rev-vdW-DF2": {"outcomes": {"50 to 75 °C": "no growth of Ir", "100 to 175 °C": "no growth of Ir, with solid C favoured", "200 to 275 °C": "self-limited growth, with solid C favoured", "300 °C": "self-limited growth", "325 to 375 °C": "growth; the deposit rises steeply with a longer dose of Ir(EtCp)(CO)2, to several layers", "400 °C": "self-limited growth", "425 °C": "growth; the deposit rises steeply with a longer dose of Ir(EtCp)(CO)2, to several layers", "450 to 650 °C": "etching"}, "°C": [100, 150, 200, 250, 300, 350, 400], "Ir in a cycle": [0, 0.019, 0.29, 2.8, 9.7, 16, 21], "Ir from the precursor alone, with no sink for its carbon": [0, 0.0062, 0.027, 0.28, 0.052, 0, 0], "Ir from the precursor alone, if its residues can form solids, and its carbon graphite, with no barrier": [0, 0.0062, 0.029, 0.74, 1.4, 2.1, 43], "atoms a nm² in a cycle with longer doses of Ir(EtCp)(CO)2": {"200 °C": {"times as long": [1, 10, 100], "Ir": [0.29, 1.3, 6.1]}, "225 °C": {"times as long": [1, 10, 100], "Ir": [1.1, 5.4, 20]}, "250 °C, where a longer dose's amounts are still changing": {"times as long": [1, 10, 100], "Ir": [2.8, 13, 31]}, "275 °C, where a longer dose's amounts are still changing": {"times as long": [1, 10, 100], "Ir": [1.3, 5.8, 8.3]}, "300 °C": {"times as long": [1, 10, 100], "Ir": [9.7, 11, 220]}, "325 °C": {"times as long": [1, 10, 100], "Ir": [15, 57, 300]}, "350 °C": {"times as long": [1, 10, 100], "Ir": [16, 76, 250]}, "375 °C": {"times as long": [1, 10, 100], "Ir": [20, 75, 210]}, "400 °C": {"times as long": [1, 10, 100], "Ir": [21, 65, 190]}}, "still_changing_in_the_last_cycle": "50, 150 and 250 to 275 °C", "earlier_cycles_that_did_grow_where_the_last_doesn't,_if_ten_or_more": {"175 °C": 12}, "where_the_layer_swings_from_cycle_to_cycle_so_that_the_last_ones'_mean_is_given": "300 °C", "C left in broken ligands by its first dose": [13, 20, 20, 20, 20, 20, 21], "at_175_°C_where_the_cycles_give_no_growth": {"left_on_each_nm2": {"CCHCHC(C)CHC*": 2.9}, "most_limiting_step": "cyclo[C(CHCH3)CHCHCHCH]* → cyclo[C(CHCH3)CHCHCHCH](g), in the dose and purge of Ir(EtCp)(CO)2. Its barrier on the bare face is 3.68 eV. Made ten times faster both ways, it raises the growth a few cycles later from 0.057 to 0.12, the most of 18 tried that pile up no residue. Over the last 20 of 200 more cycles the mean growth is 0.19 with that haste, and 0.057 without."}}, "r²SCAN+rVV10": {"outcomes": {"50 to 100 °C": "no growth of Ir", "125 to 275 °C": "no growth of Ir, with solid C favoured", "300 to 550 °C": "self-limited growth", "575 to 600 °C": "growth; the deposit rises steeply with a longer dose of Ir(EtCp)(CO)2, to several layers", "625 to 650 °C": "etching"}, "°C": [100, 150, 200, 250, 300, 350, 400], "Ir in a cycle": [0, 0, 0.0083, 0.093, 1.5, 7.6, 14], "Ir from the precursor alone, with no sink for its carbon": [0.0088, 0, 0, 0.018, 0.029, 0.014, 0], "Ir from the precursor alone, if its residues can form solids, and its carbon graphite, with no barrier": [0.0088, 0, 0, 0.03, 0.16, 8.4, 0.91], "atoms a nm² in a cycle with longer doses of Ir(EtCp)(CO)2": {"325 °C": {"times as long": [1, 10, 100], "Ir": [5.7, 13, 45]}}, "still_changing_in_the_last_cycle": "275 °C", "earlier_cycles_that_did_grow_where_the_last_doesn't,_if_ten_or_more": {"275 °C": 81}, "where_the_layer_swings_from_cycle_to_cycle_so_that_the_last_ones'_mean_is_given": "300 °C", "C left in broken ligands by its first dose": [13, 15, 20, 20, 20, 20, 21], "at_275_°C_where_the_cycles_give_no_growth": {"left_on_each_nm2": {"CCHCHCCHC*": 3.1, "CCHCHC*": 0.61}, "most_limiting_step": "None was confirmed. Making Ir(cyclo[C(CHCH3)CHCHCHCH])* → Ir* + cyclo[C(CHCH3)CHCHCHCH]* ten times faster both ways raises the growth a few cycles later from 0.13 to 0.2, the most of 18 tried that pile up no residue, but that gain fades. Over the last 20 of 200 more cycles the mean growth is 0.16 with that haste, and 0.11 without. No other step was followed so long."}}, "optB88-vdW": {"outcomes": {"50 to 75 °C": "no growth of Ir", "100 to 125 °C": "no growth of Ir, with solid C favoured", "150 to 200 °C": "self-limited growth, with solid C favoured", "225 to 475 °C": "unlimited growth, with solid C favoured", "500 to 650 °C": "etching"}, "°C": [100, 150, 200, 250, 300, 350, 400], "Ir in a cycle": [0.032, 0.53, 3.1, 1.6, 160, 210, 250], "Ir from the precursor alone, with no sink for its carbon": [0.026, 0.037, 0.37, 3.9, 9.9, 0, 0], "Ir from the precursor alone, if its residues can form solids, and its carbon graphite, with no barrier": [0.026, 0.037, 0.37, 4.9, 18, 210, 350], "atoms a nm² in a cycle with longer doses of Ir(EtCp)(CO)2": {"150 °C": {"times as long": [1, 10, 100], "Ir": [0.53, 1.4, 2.8]}, "200 °C": {"times as long": [1, 10, 100], "Ir": [3.1, 8.7, 59]}}, "still_changing_in_the_last_cycle": "50 to 125 and 250 °C", "earlier_cycles_that_did_grow_where_the_last_doesn't,_if_ten_or_more": {"100 °C": 13, "125 °C": 80}, "C left in broken ligands by its first dose": [11, 17, 19, 19, 19, 20, 21], "at_125_°C_where_the_cycles_give_no_growth": {"left_on_each_nm2": {"CCHCHC(C)CHC*": 2.8, "O*": 0.81}, "most_limiting_step": "Ir(cyclo[C(CHCH3)CHCHCHCH])(CO)2* → Ir(CO)2* + cyclo[C(CHCH3)CHCHCHCH]*, in the dose and purge of Ir(EtCp)(CO)2. Its barrier on the bare face is 0.65 eV. Made ten times faster both ways, it raises the growth a few cycles later from 0.14 to 0.26, the most of 18 tried that pile up no residue. Over the last 20 of 200 more cycles the mean growth is 0.18 with that haste, and 0.095 without."}}, "RPBE": {"outcomes": {"50 to 300 °C": "etching", "325 to 350 °C": "etching, with solid C favoured", "375 to 650 °C": "etching"}, "°C": [100, 150, 200, 250, 300, 350, 400], "Ir in a cycle": [-1.5, -6200000, -5800000, -5500000, -5300000, -5100000, -4900000], "Ir from the precursor alone, with no sink for its carbon": [0, 0, 0, 0, 0.078, 1.1, 4.4], "Ir from the precursor alone, if its residues can form solids, and its carbon graphite, with no barrier": [0, 0, 0, 0, 0.078, 1.1, 6.2], "C left in broken ligands by its first dose": [0, 0.056, 0.37, 1.6, 5.1, 6.5, 1.2]}, "rev-vdW-DF2, if every adsorbate crowds every other": {"50 to 200 °C": "no growth of Ir, with solid IrO2 favoured", "225 °C": "self-limited growth", "250 to 475 °C": "unlimited growth, with solid C favoured", "500 to 600 °C": "etching, with solid C favoured", "625 to 650 °C": "etching"}}, "one_simulated_cycle": {"about": "Cycle 3 of rev-vdW-DF2's simulation at 350 °C, on each nm². Only the largest amounts are given.", "doses": [{"dose": "Ir(EtCp)(CO)2", "gases_given_off_less_taken_up": {"CO(g)": 31, "Ir(EtCp)(CO)2(g)": -16, "H2(g)": 15, "cyclo[C(CHCH3)CHCHCHCH](g)": 13, "C2H2(g)": 0.012}, "left_after_its_purge": {"CCHCHC(C)CHC*": 2.2, "CCHCHCCHC*": 0.6, "CCHCHCHC*": 0.27}}, {"dose": "O3", "gases_given_off_less_taken_up": {"O2(g)": 5600000, "O3(g)": -3700000, "CO2(g)": 20, "H2O(g)": 4.6, "IrO3(g)": 0.2}, "left_after_its_purge": {"O*": 7.9}}, {"dose": "H2", "gases_given_off_less_taken_up": {"H2(g)": -7.9, "H2O(g)": 7.9}, "left_after_its_purge": {}}]}, "simulated_window_up_to_400_°C": {"rev-vdW-DF2": "300 and 400 °C", "r²SCAN+rVV10": "300 to 400 °C", "optB88-vdW": "none", "RPBE": "none", "agreement": "The functionals disagree on whether there is one.", "rev-vdW-DF2, if every adsorbate crowds every other": "225 °C", "rev-vdW-DF2, if the steps whose tops weren't found have no barrier": "300 and 400 °C", "what the precursor's own deposition leaves of each window if its carbon can also become graphite with no barrier": {"rev-vdW-DF2": "300 °C", "r²SCAN+rVV10": "300 to 325 and 400 °C"}, "caveat": "Within rev-vdW-DF2's window, a long dose of the precursor by itself favours solid C. It might go on decomposing on that solid, which the model can't show, so a real window may end far lower.", "solids_within_a_cycle": "At 350 °C rev-vdW-DF2 favours solid C after Ir(EtCp)(CO)2, by 1.00 eV an atom; and IrO2 after O3, by 0.95 eV an atom. The model keeps such atoms on top, for another dose to remove, so a real film may be less pure, or that solid.", "self-limited growth, without the window's other conditions": {"rev-vdW-DF2": "200 to 300 and 400 °C", "r²SCAN+rVV10": "300 to 400 °C", "optB88-vdW": "150 to 200 °C", "RPBE": "none"}}}